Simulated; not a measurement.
{"formula": "Ba8Bi4O17", "space_group": "Cm", "property": "Bader charges", "method": {"name": "r²SCAN, with Bader's analysis of the density", "program": "our DFT code", "known_error": "In our tests on over 100 crystals, our DFT code's and VASP's mean charges of an element differed by 0.01 e in the median, and by about 0.3 e at most, in perchlorates, where our DFT code's match a calculation with all the electrons."}, "notes": ["Sites are numbered by element in the order of the structure's list, and are given only where an element's atoms differ by 0.05 e or more.", "A Bader charge is not an oxidation state: in a salt it's usually smaller, and in an alloy it also counts how the atoms share the space.", "Our own script averages the atoms' charges, and gives any maximum of the density on a bond between two like atoms of a non-metal or metalloid to those atoms.", "The values leave out spin–orbit coupling.", "The remaining notes are on the crystal's structure and ground state.", "The gap in r²SCAN is typically 20 to 30% too narrow, by our tests."], "structure": {"cell": {"a": 19.806, "b": 8.801, "c": 6.284, "beta": 107.25}, "sites": [["Ba", "2a", 0, 0, 0], ["Ba", "2a", 0.3643, 0, 0.3025], ["Ba", "4b", 0.0205, 0.2381, 0.5123], ["Ba", "4b", 0.1906, 0.2364, 0.1719], ["Ba", "4b", 0.3287, 0.2563, 0.7841], ["Bi", "2a", 0.1789, 0, 0.654], ["Bi", "2a", 0.514, 0, 0.0137], ["Bi", "2a", 0.6747, 0, 0.6546], ["Bi", "2a", 0.8414, 0, 0.3322], ["O", "2a", 0.0905, 0, 0.7785], ["O", "2a", 0.1115, 0, 0.3263], ["O", "2a", 0.25, 0, 0.9777], ["O", "2a", 0.2663, 0, 0.5262], ["O", "2a", 0.459, 0, 0.6763], ["O", "2a", 0.5704, 0, 0.3655], ["O", "2a", 0.6081, 0, 0.94], ["O", "2a", 0.7398, 0, 0.4317], ["O", "2a", 0.7791, 0, 0.9841], ["O", "2a", 0.8899, 0, 0.6787], ["O", "2a", 0.9431, 0, 0.3055], ["O", "4b", 0.1758, 0.2428, 0.6555], ["O", "4b", 0.331, 0.2674, 0.3357], ["O", "4b", 0.4657, 0.1975, 0.0676]], "relaxed_in": "r²SCAN", "starting_structure": "a calculated one from the Alexandria database"}, "values": {"mean_charges_e": {"Ba": 1.58, "Bi": 2.34, "O": -1.29}, "charges_of_unlike_sites_e": {"Ba1": 1.55, "Ba2": 1.55, "Ba3": 1.58, "Ba4": 1.6, "Ba5": 1.58, "Bi1": 2.51, "Bi2": 2.35, "Bi3": 1.97, "Bi4": 2.54, "O1": -1.32, "O2": -1.31, "O3": -1.31, "O4": -1.3, "O5": -1.29, "O6": -1.27, "O7": -1.23, "O8": -1.3, "O9": -1.29, "O10": -1.32, "O11": -1.3, "O12": -1.32, "O13": -1.28, "O14": -1.27}, "mean_basin_volumes_Å3": {"Ba": 24.7, "Bi": 14.5, "O": 15.7}}, "ground_state": {"method": "r²SCAN", "program": "our DFT code", "energy_above_hull_meV_per_atom": 10, "magnetic_order": "none"}, "run_times": {"this_property": ["Our DFT code, r²SCAN single point with Bader charges (29 atoms, 75 k-points): 19 s on 16 vCPUs (AMD EPYC)."]}}